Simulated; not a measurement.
{"formula": "SrGa12O19", "space_group": "P6_3/mmc", "property": "Bader charges", "method": {"name": "r²SCAN, with Bader's analysis of the density", "program": "our DFT code", "known_error": "In our tests on over 100 crystals, our DFT code's and VASP's mean charges of an element differed by 0.01 e in the median, and by about 0.3 e at most, in perchlorates, where our DFT code's match a calculation with all the electrons."}, "notes": ["Sites are numbered by element in the order of the structure's list, and are given only where an element's atoms differ by 0.05 e or more.", "A Bader charge is not an oxidation state: in a salt it's usually smaller, and in an alloy it also counts how the atoms share the space.", "Our own script averages the atoms' charges, and gives any maximum of the density on a bond between two like atoms of a non-metal or metalloid to those atoms.", "The remaining notes are on the crystal's structure and ground state.", "The gap in r²SCAN is typically 20 to 30% too narrow, by our tests."], "structure": {"cell": {"a": 5.799, "c": 22.78}, "sites": [["Sr", "2c", "1/3", "2/3", 0.25], ["Ga", "2a", 0, 0, 0], ["Ga", "2b", 0, 0, 0.25], ["Ga", "4f", "1/3", "2/3", 0.5273], ["Ga", "4f", "1/3", "2/3", 0.69], ["Ga", "12k", 0.1681, 0.3362, 0.1095], ["O", "4e", 0, 0, 0.1501], ["O", "4f", "1/3", "2/3", 0.0553], ["O", "6h", 0.8177, 0.6354, 0.25], ["O", "12k", 0.1554, 0.3108, 0.5526], ["O", "12k", 0.4955, 0.991, 0.1502]], "relaxed_in": "r²SCAN", "starting_structure": "a calculated one from the Materials Cloud three-dimensional crystals database, as copied in the data set Massive Atomic Diversity"}, "values": {"mean_charges_e": {"Sr": 1.66, "Ga": 1.99, "O": -1.34}, "charges_of_unlike_sites_e": {"Ga1": 2.02, "Ga2": 1.92, "Ga3": 1.94, "Ga4": 2.04, "Ga5": 1.99}, "mean_basin_volumes_Å3": {"Sr": 16.6, "Ga": 7.3, "O": 12.0}}, "ground_state": {"method": "r²SCAN", "program": "our DFT code", "energy_above_hull_meV_per_atom": 0, "magnetic_order": "none"}, "run_times": {"this_property": ["Our DFT code, r²SCAN single point with Bader charges (64 atoms, 98 k-points): 37 s on 16 vCPUs (AMD EPYC)."]}}